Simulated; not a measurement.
{"formula": "RbTlBe2F6", "space_group": "Imma", "property": "spin–orbit splittings at the band edges", "method": {"name": "r²SCAN with spin–orbit coupling", "program": "dft", "known_error": "In our tests on 11 semiconductors with no atom heavier than tellurium, r²SCAN's split-off energies were typically 5% under the measured ones (in Carrier and Wei, arXiv:cond-mat/0403409), while its gaps are usually too narrow, and its spin splittings have had only one test against measurement (Sakano et al., arXiv:1205.3005)."}, "notes": ["The bands, and so the gap, were made self-consistent with spin–orbit coupling, with no atom moved.", "The crystal has an inversion, which with time reversal keeps every level twofold, so no band's spins are split.", "Coordinates of k are in the reciprocal axes of the conventional cell.", "The remaining notes are on the crystal's structure and ground state.", "Without spin–orbit coupling, the gap in r²SCAN of a halide of Tl or Pb is typically about 10% too narrow.", "With spin–orbit coupling a gap in r²SCAN is usually too narrow, so it needn't be nearer the real one than the gap without."], "caution": "The crystal's structure or ground state is in some doubt; see the notes after the results.", "values": {"r²SCAN_gap_without_the_coupling_eV": 4.86, "r²SCAN_gap_with_the_coupling_eV": 4.57, "valence_top_at": "zone-boundary point k = (0, 1, 0)", "conduction_bottom_at": "zone-boundary point k = (0, 1, 0)", "valence_spin_splitting_meV": 0, "valence_spin_splitting_coefficient_α_eV_Å": 0, "conduction_spin_splitting_meV": 0, "conduction_spin_splitting_coefficient_α_eV_Å": 0}, "structure": {"cell": {"a": 7.134, "b": 10.972, "c": 7.76}, "sites": [["Rb", "4e", 0, 0.25, 0.2403], ["Tl", "4e", 0, 0.25, 0.7017], ["Be", "8f", 0.1631, 0, 0], ["F", "8h", 0, 0.0064, 0.8521], ["F", "16j", 0.2336, 0.1185, 0.4869]], "relaxed_in": "r²SCAN", "starting_structure": "a calculated one from the Alexandria database"}, "ground_state": {"method": "r²SCAN", "program": "dft", "energy_above_hull_meV_per_atom": 48, "magnetic_order": "none"}, "notes_on_the_results": {"notes": ["Without the coupling, neither edge is a threefold level that lies clear of the other bands, so no split-off energy is given.", "The remaining notes are on the crystal's structure and ground state.", "The crystal's relaxation moved far from the starting structure.", "The crystal's relaxation began in space group C2/c with 20 atoms in the primitive cell, and ended within 0.03 Å of the higher symmetry of space group Imma."]}, "run_times": {"this_property": ["r²SCAN+SOC single point with band energies (20 atoms, 45 k-points, with a search for the band edges over many further k-points): 10 s on 16 vCPUs (Intel Xeon)."]}}